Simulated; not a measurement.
{"formula": "Mg3AuZn", "space_group": "Imma", "property": "orbital make-up of the electronic states", "method": {"name": "r²SCAN, with Löwdin's projections of the states", "program": "our DFT code", "known_error": "In our tests on 61 crystals, our DFT code and VASP agreed within 0.05 eV on a centre and 1 point on a share nine times in ten, but another choice of orbitals often changes a share by 10 to 60% of itself, and typically moves a centre by 0.1 eV, or by 0.3 for an early metal's d and 0.7 for a metal's p."}, "notes": ["Our DFT code projects the states on free atoms' orbitals, made orthogonal by Löwdin's method, and our own script averages over energy, so counts and shares are approximate.", "A shell's centre is the mean energy of the middle 80% of its filled states, over all its element's atoms, and its marks are the means around their 10% and 90% points. Its count includes its share of the bonds, so a formally empty shell has one too.", "In our tests against measurement (in arXiv:1505.05245 and arXiv:2007.11150), r²SCAN put the d states of Zn and Cd 1.6 to 3.2 eV too high.", "Energies are from the Fermi level, and states are counted down to −12 eV, or −17 for Zn 3d. A shell may have gaps between its marks, so its centre is a mean and needn't be a level. Weight in a distant band can pull a mark far out, and the centre too.", "Densities of states are of both spins, and are converged to about 5%, except beside narrow peaks and in dips. Those at the Fermi level are averaged over about 0.1 eV, so beside a steep edge they take in its tail.", "These states are calculated without spin–orbit coupling, which would split Au 5d."], "caution": "Some of these results are doubtful; see the notes after them.", "values": {"filled_shells": {"Au 5d": {"electrons_per_atom": 9.8, "centre_eV": -5.19, "lower_mark_eV": -5.9, "upper_mark_eV": -4.3}, "Zn 3d": {"electrons_per_atom": 10.0, "centre_eV": -7.55, "lower_mark_eV": -7.7, "upper_mark_eV": -7.4}}, "states_at_the_fermi_level_per_eV_per_atom": 0.36, "mean_states_per_eV_per_atom_in_ranges_from_the_fermi_level": {"−1.5 to 0 eV": 0.35, "−0.3 to 0 eV": 0.36, "0 to 0.3 eV": 0.33, "0 to 1.5 eV": 0.27}, "shares_at_the_fermi_level_percent": {"Au 5d": 2, "the rest": 98}, "states_at_the_fermi_level_per_eV_per_atom_of_its_element": {"Au 5d": 0.033, "Zn 3d": 0.004}}, "structure": {"cell": {"a": 4.491, "b": 13.093, "c": 13.659}, "sites": [["Mg", "8h", 0, 0.1166, 0.0016], ["Mg", "8h", 0, 0.122, 0.6664], ["Mg", "8h", 0, 0.1242, 0.3407], ["Au", "8h", 0, 0.0038, 0.1689], ["Zn", "4e", 0, 0.25, 0.5065], ["Zn", "4e", 0, 0.25, 0.8455]], "relaxed_in": "r²SCAN", "starting_structure": "a calculated one from the Alexandria database"}, "ground_state": {"method": "r²SCAN", "program": "our DFT code", "energy_above_hull_meV_per_atom": 101, "magnetic_order": "none"}, "notes_on_the_results": {"notes": ["Within 1.5 eV of the Fermi level the density of states, per eV and atom and averaged over about 0.1 eV, is highest (0.40) at −0.65 eV. Within 1.5 eV of the Fermi level it is lowest (0.22) at +1.10 eV.", "The rest of the states lies in shells that aren't named, such as most elements' outer s, or in no orbital, as between the atoms. At the Fermi level it is so large that the named shells are a poor description. Most metals' empty p shells aren't projected on, so their neighbours' counts and shares take in part of that weight."]}, "run_times": {"this_property": ["Our DFT code, r²SCAN single point with density of states (20 atoms, 8×8×8 k-mesh, 15×15×15 k-mesh for the density of states): 6.4 min on 16 vCPUs (Intel Xeon)."]}}